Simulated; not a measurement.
{"formula": "La8CoRh2Ir", "space_group": "P2/m", "property": "electric field gradients and quadrupole couplings", "method": {"name": "r²SCAN", "program": "dft", "known_error": "These runs use's own PAW data, which differ from the ground state's."}, "notes": ["The gradients are for atoms at rest. Vzz is the tensor's principal value of largest size. A coupling is the size of eQVzz/h, for the isotope's tabulated quadrupole moment Q (Stone, IAEA, INDC(NDS)-0833, 2021). A site's number counts its element's sites in the structure's order.", "Spin–orbit coupling is left out, which can move the gradients at and beside Ir. In our tests it moved some heavy elements' by next to nothing, and Bi's in Bi₂Se₃ by over half.", "The remaining notes are on the crystal's structure and ground state.", "r²SCAN puts the magnetic metals Cr, Fe and Co too low in energy beside many of their compounds, so one that has been made can seem unstable, most of all where that element is among its competing phases."], "caution": "Some of these results are doubtful; see the notes after them.", "structure": {"cell": {"a": 6.774, "b": 8.473, "c": 6.813, "beta": 90.57}, "sites": [["La", "2m", 0.2855, 0, 0.6771], ["La", "2n", 0.2862, 0.5, 0.6733], ["La", "4o", 0.2062, 0.2401, 0.1697], ["Co", "1a", 0, 0, 0], ["Rh", "2l", 0.5, 0.2491, 0.5], ["Ir", "1b", 0, 0.5, 0]], "relaxed_in": "r²SCAN", "starting_structure": "a calculated one from the Alexandria database"}, "values": {"sites": {"La1": {"Vzz_1e21_V_per_m2": 4.53, "asymmetry": 0.89, "isotope": "139La", "quadrupole_coupling_size_MHz": 22.6, "highest_NQR_line_MHz": 4.43}, "La2": {"Vzz_1e21_V_per_m2": 5.22, "asymmetry": 0.8, "isotope": "139La", "quadrupole_coupling_size_MHz": 26.0, "highest_NQR_line_MHz": 5.19}, "La3": {"Vzz_1e21_V_per_m2": -2.98, "asymmetry": 0.95, "isotope": "139La", "quadrupole_coupling_size_MHz": 14.8, "highest_NQR_line_MHz": 2.87}, "Co": {"Vzz_1e21_V_per_m2": -5.74, "asymmetry": 0.31, "isotope": "59Co", "quadrupole_coupling_size_MHz": 58.3, "highest_NQR_line_MHz": 12.4}, "Rh": {"Vzz_1e21_V_per_m2": -7.46, "asymmetry": 0.66}, "Ir": {"Vzz_1e21_V_per_m2": 17.0, "asymmetry": 0.86, "Vzz_axis": "along b", "isotope": "191Ir", "quadrupole_coupling_size_MHz": 335, "highest_NQR_line_MHz": 187}}}, "ground_state": {"method": "r²SCAN", "program": "dft", "energy_above_hull_meV_per_atom": 51, "magnetic_order": "none"}, "notes_on_the_results": {"notes": ["By Löwdin's projections in the DFT code, Ir's d orbitals hold 8.09 electrons, and dxy + dx²−y² − (dxz + dyz)/2 − dz² is +0.02, with z along the axis of Vzz. These counts move charge from anions to cations, so they compare only between sites with like neighbours, and to about 0.03 electron. A positive imbalance makes Vzz more positive, but uneven p orbitals, which aren't counted, often outweigh it.", "The gradient at Ir is less sure than the known error says.", "At La1, La2, La3, Co and Rh, a coarser mesh of k-points may change the gradient by up to a quarter, or by 0.04 × 10²¹ V/m² where it is small.", "Where the asymmetry is near 1, Vzz's sign and axis say little."]}, "run_times": {"this_property": ["r²SCAN single point with electric field gradients (12 atoms, 490 k-points): 4.5 min on 4 vCPUs (Intel Xeon).", "r²SCAN single point with electric field gradients on a coarser k-mesh as a check (12 atoms, 240 k-points): 2.6 min on 4 vCPUs (Intel Xeon).", "r²SCAN single point (12 atoms, 240 k-points): 33 s on 16 vCPUs (AMD EPYC).", "Together these used 37 vCPU-minutes."]}}